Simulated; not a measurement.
{"formula": "AuAsTe", "space_group": "Ima2", "property": "band gap", "method": {"name": "HSE06, without phonons or spin–orbit coupling, but for the values that name the coupling", "program": "dft", "known_error": "In our tests HSE06 closed several narrow gaps, of up to 0.3 eV, and an optical one of 0.75 eV. A zero can also be false where the real crystal has a lower symmetry."}, "notes": ["The calculation keeps the crystal's symmetry, so it could miss a gap that needs orbitals or charges to order, or atoms to pair."], "structure": {"cell": {"a": 3.938, "b": 12.582, "c": 6.196}, "sites": [["Au", "4b", 0.25, 0.2296, 0], ["As", "4b", 0.25, 0.6011, 0.4528], ["Te", "4b", 0.25, 0.6223, 0.0325]], "relaxed_in": "r²SCAN+rVV10", "starting_structure": "a calculated one from the Alexandria database"}, "values": {"band_gap_eV": 0.0, "band_gap_with_spin_orbit_eV": 0.0}, "ground_state": {"method": "r²SCAN+rVV10", "program": "dft", "energy_above_hull_meV_per_atom": 74, "band_gap_eV": 0.0, "band_gap_with_spin_orbit_eV": 0.0, "magnetic_order": "none"}, "notes_on_the_results": {"notes": ["When HSE06 is made self-consistent with spin–orbit coupling, there is still no gap.", "The remaining notes are on the crystal's structure and ground state.", "The crystal's relaxation began in space group C2 with 6 atoms in the primitive cell, and ended within 0.03 Å of the higher symmetry of space group Ima2."]}, "run_times": {"this_property": ["HSE06 single point with band energies (6 atoms, 100 k-points, bands at 5 k-points): 28 s on 16 vCPUs (AMD EPYC).", "r²SCAN+SOC single point with band energies (6 atoms, 192 k-points, with a search for the band edges over many further k-points): 25 s on 16 vCPUs (Intel Xeon).", "HSE06+SOC single point with band energies (6 atoms, 100 k-points, bands at 4 k-points): 2.0 min on 16 vCPUs (AMD EPYC).", "r²SCAN single point, 2 runs (6 atoms): 11 s (60 k-points) and 34 s (648 k-points) on 4 vCPUs.", "r²SCAN single point with band energies (6 atoms, 324 k-points, bands at 418 k-points): 10 s on 16 vCPUs (AMD EPYC).", "Together these used 52 vCPU-minutes."]}}